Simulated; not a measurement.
{"kind": "a ferroelectric domain wall in a random alloy", "material": "Ga₀.₈₇₀Sc₀.₁₃₀N", "phase": "wurtzite (P6₃mc), whose non-polar parent has flat hexagonal layers. That phase is assumed, and needn't be the stable one, nor switch in practice", "condition": "on its own relaxed lattice", "wall": "180° wall on (10-10), the zigzag inversion boundary IDB*", "method": "Plane-wave PAW DFT at 0 K, with no applied field and no zero-point energy, in the DFT code, whose builds are named with the runs below. The main method is r²SCAN+rVV10, on whose forces the structures were relaxed. The periodic cell has 216 sites and two walls, and is 25 Å long. It holds one random arrangement (number 3), with the guests spread evenly over the planes, and its lattice is the single domain's, relaxed in the host's shape. The wall's energy is the mean of four walls, from two cells in which the domains have changed places, so that the alloy's local preference for either domain cancels. One wall was then put at four places, 2.8 Å apart, which climbing elastic bands join, with the wall held flat, so that all the rows of atoms in one plane reverse together. A wall that moves row by row meets lower barriers. The learned potential PET-MAD proposed starts and steps. It relaxed 6 shaken copies of each single domain, 11 of each place of the wall and several starting paths for each band, and DFT tried the lowest. A copy of a single domain in which a row had reversed wasn't counted, though in a rich alloy one can be lower. The values in r²SCAN, PBEsol, LDA and HSE06 are single points on the main method's structures, stretched as each one's lattice of the pure host is, which tend to agree better than separate relaxations would. In a rich alloy the pure host's stretch leaves the other methods under stress. The DFT code's energies are on a shifted 2×2×1 k-mesh, at a cutoff of 540 eV (510 in HSE06). Its search for lower electronic states was on for each of those points, which were closed shells, without spin.", "numerical_checks": "One arrangement in a small cell is only a sample. Along one series of AlScN the wall's energy strayed from a smooth trend by up to about 20%. Barriers hold only for the cell that is named, since in AlN eight lone defects' effects on one changed by 100% of their mean size, on average, in a cell of twice the area.", "series": ["The 180° wall on (10-10), the zigzag inversion boundary IDB*, in GaN alloyed with Sc, in arrangement 3, changing the share of its Ga that is replaced", "The 180° wall on (10-10), the zigzag inversion boundary IDB*, in GaN with about 12% of its Ga replaced, in arrangement 3, changing the guests"], "lab_check": "No measured barrier or binding energy was found, nor any directly measured wall energy, so those are unchecked. The main method met five of six marks on walls' structure and gap, which were set beforehand. At GaN's (10-10) wall one domain's Ga layers lie 7.5 pm along c from the other's N layers, against a measured 8 ± 1 (7% less), and the wall expands by 4.7 pm, against 0 ± 4, which is the miss (1.7% of the planes' spacing; Labat et al., doi:10.1021/acsnano.5b03857). That plane is lower than (11-20), as is seen. The gap there is unchanged within 0.4%, where luminescence suggests a fall of 0.55% (arXiv:1607.04036). That met its mark only barely, so small changes of a gap shouldn't be trusted. In GaN with 31% Sc, the steps between facing columns are 2% larger for the metals, and 15% smaller for N, than those imaged in a film that its authors modelled at that share (arXiv:2312.08645).", "wall_energy_mJ_per_m2": {"r²SCAN+rVV10": 293, "r²SCAN": 275, "PBEsol": 270, "LDA": 295, "HSE06": 265}, "mean_barrier_of_the_three_steps_in_both_directions_mJ_per_m2": {"r²SCAN+rVV10": 508, "r²SCAN": 503, "PBEsol": 477, "LDA": 508, "HSE06": 504}, "agreement": "The methods agree on the sign of the wall's energy, and span 10% of the largest value. The methods agree on the sign of the mean barrier to one step of the wall, and span 6% of the largest value.", "frame": "The wall lies in the xy plane, with the domain A above it and B below, and a step moves it upwards, so that B grows. From the non-polar parent, A's cations are shifted against its anions towards +x, and B's towards −x, and at a 90° wall both towards +z as well. A row is a line of atoms along x.", "steps": [{"band": 1, "cations_in_the_rows_that_reverse": {"Ga": 10, "Sc": 2}, "barrier_upwards_and_downwards_eV": {"r²SCAN+rVV10": [3.034, 3.235], "r²SCAN": [3.027, 3.214], "PBEsol": [2.843, 3.024], "LDA": [2.97, 3.175], "HSE06": [3.033, 3.209]}}, {"band": 2, "cations_in_the_rows_that_reverse": {"Ga": 11, "Sc": 1}, "barrier_upwards_and_downwards_eV": {"r²SCAN+rVV10": [3.427, 3.143], "r²SCAN": [3.394, 3.132], "PBEsol": [3.241, 2.979], "LDA": [3.415, 3.111], "HSE06": [3.389, 3.138]}}, {"band": 3, "cations_in_the_rows_that_reverse": {"Ga": 10, "Sc": 2}, "barrier_upwards_and_downwards_eV": {"r²SCAN+rVV10": [2.986, 3.262], "r²SCAN": [2.985, 3.244], "PBEsol": [2.825, 3.075], "LDA": [2.934, 3.226], "HSE06": [3.001, 3.255]}}], "in_r²SCAN+rVV10": {"lattice_Å": {"a": 3.222, "c": 5.193}, "shift_between_the_domains_as_a_share_of_the_pure_host's": 0.981, "wall's_area_in_the_cell_Å2": 100.4, "pure_host's_wall_energy_mJ_per_m2": 343, "bonds_and_charges": {"about": "An ion's neighbours are the counter-ions within 1.27 times the mean of its three shortest bonds.", "in_a_single_domain": {"Ga": {"ions_by_number_of_neighbours": {"4": 94}, "shortest_mean_longest_bond_Å": [1.917, 1.951, 2.0], "least_and_most_Bader_charge": [1.64, 1.67]}, "N": {"least_and_most_Bader_charge": [-1.77, -1.66]}, "Sc": {"ions_by_number_of_neighbours": {"4": 14}, "shortest_mean_longest_bond_Å": [2.042, 2.064, 2.084], "least_and_most_Bader_charge": [1.88, 1.91]}}, "within_2.9_Å_of_the_walls": {"Ga": {"ions_by_number_of_neighbours": {"4": 42}, "shortest_mean_longest_bond_Å": [1.896, 1.947, 2.038], "least_and_most_Bader_charge": [1.64, 1.68]}, "N": {"least_and_most_Bader_charge": [-1.76, -1.66]}, "Sc": {"ions_by_number_of_neighbours": {"4": 6}, "shortest_mean_longest_bond_Å": [2.033, 2.063, 2.112], "least_and_most_Bader_charge": [1.89, 1.91]}}}}, "gap_on_the_k-mesh,_which_misses_Γ,_in_a_single_domain_and_with_the_walls_eV": {"r²SCAN+rVV10": [3.43, 3.39], "HSE06": [4.24, 4.2]}, "structure_in_r²SCAN+rVV10": {"about": "The atoms within 2.9 Å of the plane where the domains were joined, in Å.", "cell": [[10.387, 0.0, 0.0], [0.0, 9.665, 0.0], [-0.079, 1.601, 25.197]], "atoms": ["Ga -0.342 6.395 -1.872", "N 2.869 6.442 -1.868", "Ga -0.333 0.040 -1.928", "N 2.918 -0.135 -1.970", "Ga -0.376 3.236 -1.875", "N 2.955 3.354 -1.848", "Ga 4.826 6.447 -1.860", "N 8.113 6.322 -1.920", "Ga 4.857 -0.057 -1.899", "N 8.106 0.121 -1.932", "Ga 4.872 3.268 -1.880", "N 8.049 3.227 -1.892", "Ga 2.222 8.036 -1.002", "N 0.185 8.060 -0.976", "Sc 2.430 1.595 -0.966", "N 0.322 1.627 -1.079", "Ga 2.261 4.866 -0.938", "N 0.274 4.820 -0.944", "Sc 7.575 8.053 -0.946", "N 5.463 8.040 -0.962", "Ga 7.420 1.642 -1.017", "N 5.393 1.602 -0.982", "Ga 7.441 4.809 -0.985", "N 5.468 4.851 -0.974", "Ga 0.306 8.039 1.004", "N 2.288 8.074 0.955", "Sc 0.181 1.614 0.978", "N 2.280 1.600 1.073", "Ga 0.323 4.859 1.017", "N 2.311 4.843 1.021", "Ga 5.516 8.054 0.995", "N 7.485 8.048 1.117", "Ga 5.522 1.610 0.985", "N 7.551 1.622 0.939", "Ga 5.500 4.840 0.982", "N 7.481 4.837 0.966", "Ga 2.917 9.660 1.902", "N -0.350 9.560 1.971", "Ga 2.925 3.209 1.892", "N -0.361 3.338 1.950", "Ga 2.926 6.480 1.853", "N -0.319 6.447 1.888", "Ga 8.099 9.677 1.910", "N 4.876 9.671 1.869", "Ga 8.097 3.258 1.874", "N 4.891 3.218 1.875", "Ga 8.121 6.407 1.893", "N 4.874 6.448 1.873"]}, "run_times": ["r²SCAN+rVV10 relaxation of the unit cell, with starts or steps proposed by the learned potential PET-MAD, and its Berry phases (4 atoms): 25 s on 8 vCPUs (AMD EPYC).", "r²SCAN+rVV10 relaxations and elastic bands of a clean wall in the DFT code, with starts or steps proposed by the learned potential PET-MAD (36 atoms): 317 s on 8 vCPUs (AMD EPYC).", "r²SCAN+rVV10 single points, with a search for lower electronic states (36 atoms): 57 s on 8 vCPUs (AMD EPYC).", "r²SCAN+rVV10 relaxations of the alloy's two single domains, in the DFT code, with starts or steps proposed by the learned potential PET-MAD (216 atoms): 391 s on 16 vCPUs (AMD EPYC).", "r²SCAN+rVV10 relaxations of the alloy with the wall at one place, in the DFT code, with starts or steps proposed by the learned potential PET-MAD, 5 runs (216 atoms): 175 to 502 s each on 16 vCPUs (Intel Xeon).", "r²SCAN+rVV10 elastic bands of one step of the wall, in the DFT code, with starts or steps proposed by the learned potential PET-MAD, 3 runs (216 atoms): 1,651 to 2,435 s each on 16 vCPUs (AMD EPYC, Intel Xeon).", "r²SCAN+rVV10 single points, with a search for lower electronic states (216 atoms): 1,635 s on 16 vCPUs (AMD EPYC).", "r²SCAN relaxation of the unit cell, with starts or steps proposed by the learned potential PET-MAD, and its Berry phases (4 atoms): 25 s on 8 vCPUs (AMD EPYC).", "r²SCAN single points, with a search for lower electronic states (216 atoms): 1,905 s on 16 vCPUs (AMD EPYC).", "PBEsol relaxation of the unit cell, with starts or steps proposed by the learned potential PET-MAD, and its Berry phases (4 atoms): 22 s on 8 vCPUs (AMD EPYC).", "PBEsol single points, with a search for lower electronic states (216 atoms): 1,904 s on 16 vCPUs (Intel Xeon).", "LDA relaxation of the unit cell, with starts or steps proposed by the learned potential PET-MAD, and its Berry phases (4 atoms): 28 s on 8 vCPUs (AMD EPYC).", "LDA single points, with a search for lower electronic states (216 atoms): 486 s on 16 vCPUs (AMD EPYC).", "HSE06 relaxation of the unit cell, with starts or steps proposed by the learned potential PET-MAD (4 atoms): 28 s on 8 vCPUs (AMD EPYC).", "HSE06 single points, with a search for lower electronic states (216 atoms): 18,204 s on 32 vCPUs (Intel Xeon)."]}